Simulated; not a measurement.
{"formula": "AmMoN3", "space_group": "C2/c", "property": "plasma frequency and Fermi velocity", "method": {"name": "r²SCAN", "program": "The DFT code and BoltzTraP2 26.3.1", "known_error": "In our tests on 28 metals, its plasma frequencies missed the measured ones by 13% in the median and were mostly too high, most of all in the magnets Fe and FeSn, at 1.7 and 2.6 times the measured."}, "notes": ["BoltzTraP2 interpolated the bands from 1506 irreducible k-points. The sums over the Fermi surface are at 300 K, without spin–orbit coupling. The plasma frequency is Drude's, unscreened. All electrons are taken to have one mean free path λ, which isn't calculated. Correlations that make electrons heavier are left out.", "In reality an actinide's 5f bands are much changed by spin–orbit coupling and by correlation, which are left out, so these figures are only a rough guide wherever those bands reach the Fermi level.", "These are the figures of the magnetic order that is given, and can change much with that order.", "The remaining notes are on the crystal's structure and ground state.", "Rough estimates, from structures that learned potentials relaxed, put some other structures of this formula higher, and DFT didn't calculate them.", "Nearly all the compounds of Am from which the hull is built are copies of like elements' compounds, so a missing competing phase is likelier than usual.", "A partly filled 5f shell has several states in r²SCAN, and a calculation can end in one that is up to 0.1 eV per atom above the lowest, with another gap and another ranking of the magnetic orders. In our tests, r²SCAN's volumes for metals with moments on americium ran from 4 to 15% too large. In our tests against measurement, r²SCAN bound trivalent americium too weakly, by about 0.8 eV for each Am atom, and tetravalent by 0.4. So it can make americium divalent where it really isn't.", "The ground state's moments on americium are the spins alone, without the orbital moments that spin–orbit coupling brings. In trivalent americium, the usual kind, the orbital moment cancels the spin, so americium may really have no moment.", "DFT can miss strong correlation in the 5f bands of americium, so the real states at the Fermi level may be quite different.", "r²SCAN can give a metal moments that are too large, or that the real one lacks, and can choose the wrong order."], "caution": "The crystal's structure or ground state is in some doubt; see the notes after the results.", "values": {"plasma_frequency_eV": 0.76, "rms_fermi_velocity_1e5_m_per_s": 0.97, "resistivity_times_mean_free_path_1e-16_ohm_m2": 90.1, "lowest_plasma_frequency_eV": 0.61, "highest_plasma_frequency_eV": 0.85, "resistivity_times_mean_free_path_along_best_axis_1e-16_ohm_m2": 74.1, "resistivity_times_mean_free_path_along_worst_axis_1e-16_ohm_m2": 135, "spin_polarisation_of_current_percent": 100}, "structure": {"cell": {"a": 10.618, "b": 9.721, "c": 6.249, "beta": 109.35}, "sites": [["Am", "4e", 0, 0.0897, 0.25], ["Am", "4e", 0, 0.6971, 0.25], ["Mo", "8f", 0.206, 0.4106, 0.2498], ["N", "8f", 0.1104, 0.1058, 0.6471], ["N", "8f", 0.1311, 0.2499, 0.1433], ["N", "8f", 0.1447, 0.4786, 0.4881]], "relaxed_in": "r²SCAN", "starting_structure": "a guess, made by putting other elements into another crystal's structure, with its cell estimated from like compounds, by learned potentials and a fit to DFT's volumes"}, "ground_state": {"method": "r²SCAN", "program": "dft", "energy_above_hull_meV_per_atom": 0, "magnetic_order": "ferromagnetic"}, "notes_on_the_results": {"notes": ["The plasma frequency is 0.85 eV at 7° from c, 0.80 at 7° from the normal to the bc plane and 0.61 along b, with a root mean square of 0.76.", "The resistivity times λ is 74.1 × 10⁻¹⁶ Ω m² at 6° from the normal to the ab plane, 80.8 at 6° from a and 135 along b, with a harmonic mean of 90.1.", "The mean plasma frequency is 0.76 eV for the majority spin and 0.00 eV for the minority spin, which add in squares. In these sums the two spins have 0.36 and 0.00 states per eV and atom. With one relaxation time, the current's spin polarisation is 100%, in favour of the majority spin.", "The remaining notes are on the crystal's structure and ground state.", "Spin–orbit coupling takes the ground state's density of states at the Fermi level from 0.39 to 0.61 per eV per atom. So large a change may come from a sharp peak, and is then unreliable."]}, "run_times": {"this_property": ["r²SCAN single point with band energies, 11 runs (20 atoms, 320 k-points, spin-polarised): from 2.1 min to 5.9 min (both of those: bands at 376 k-points) on 16 vCPUs, summing to 44 min.", "BoltzTraP2, band interpolation and Boltzmann transport, 4 runs (20 atoms, 11 bands): from 3 s (84 irreducible k-points) to 11 s (1,506 irreducible k-points) on 4 vCPUs, summing to 21 s.", "Together these used 12 vCPU-hours."]}}